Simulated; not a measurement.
{"formula": "ZrCu3Al2", "space_group": "P6/mmm", "property": "magnetic ground state among collinear orders", "method": {"name": "r²SCAN", "program": "dft", "known_error": "On metals with no moment on V to Ni or in an f shell in our tests, it told rightly whether a magnet has a net moment or is an antiferromagnet in 4 of 7, gave moments to 7 of 18 that have no magnetic order, and made weak magnets' moments several times too large. Its competing phases and elements may have used any of our builds. Put on one zero, their energies agreed within 0.13 meV per atom in nine of ten, but about one magnetic run in fifty ended in another state."}, "notes": ["The moments are spins alone, and a site's is that within a sphere whose radius is about 0.4 of its atom's shortest bond.", "The polarisation is averaged over about 0.1 eV."], "caution": "Some of these results are doubtful; see the notes after them.", "values": {"magnetic_order": "ferromagnetic", "kind_of_order_is_decided_in_this_method": true, "net_moment_μB_per_formula_unit": 0.52, "magnetisation_T": 0.069, "site_moments_μB": {"Zr": 0.26}, "spin_polarisation_at_fermi_level_percent": 0, "list_of_orders": [{"order": "parallel spins", "energy_meV_per_magnetic_atom": 0}, {"order": "spins opposed in 2/3 of the Zr–Zr pairs at 5.09 Å", "energy_meV_per_magnetic_atom": 10.3}, {"order": "no moments", "energy_meV_per_magnetic_atom": 22}]}, "structure": {"cell": {"a": 5.089, "c": 3.919}, "sites": [["Zr", "1a", 0, 0, 0], ["Cu", "3g", 0.5, 0, 0.5], ["Al", "2c", "1/3", "2/3", 0]], "relaxed_in": "r²SCAN", "starting_structure": "a calculated one from the Alexandria database"}, "ground_state": {"method": "r²SCAN", "program": "dft", "energy_above_hull_meV_per_atom": 90}, "notes_on_the_results": {"notes": ["By their coarse meshes of k-points, the list's energies can be several meV off.", "DFT often gives a metal weak moments that the real one lacks, so this one's may not be real.", "This is the lowest state found from six collinear starts. The list's distances and energies, per Zr, are from rougher runs with fewer k-points, on the structure relaxed from parallel spins. With the full k-points, and relaxed only where that promised a gain, the best other state lies 5.2 meV per Zr higher."]}}